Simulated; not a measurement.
{"material": "amorphous SiO₂/largely crystalline HfO₂ with an oxide layer of 75% Y and 25% Lu", "family": "dipole layers between amorphous silica and largely crystalline hafnia", "design": {"dopant": "Y", "codopant": "Lu", "share": 25}, "added_cations_1e14_per_cm2": {"Lu": 1.81, "Y": 5.44}, "method": "Learned potentials made this structure. NEP89 quenched the two films, and PET-MAD relaxed them, and then, with every mass set to 25 u, melted the middle of the stack at 5000 K, held it at 3200 K for 4.5 ps, cooled it to 1400 K in 9 ps and then to 100 K, and relaxed it. r²SCAN at 500 eV (PAW, Γ point, dipole correction) then relaxed it for up to 12 steps, towards 0.12 eV/Å. Atoms tagged 0 stayed where the potentials put them, and those tagged 2 moved as one body. The undoped stacks' and crystalline oxides' values were calculated beforehand in the DFT code, with the same PAW files. A threshold shift is the vacuum step of a blank, which is the same stack with a layer of HfO₂, less this stack's.", "check_against_measurements": "This method missed its check: for six elements, differences between mean shifts were 0.32 V off, where 0.25 was allowed and predicting no change gives 0.44. That supports a large change's direction, and not its size. The other quantities are unchecked. No measured shift was compared for Lu. Measured with Y alone, in other stacks: −0.14 V for 0.1 nm of its oxide, and −0.22 V for 0.7 nm (Zheng et al., IEEE Transactions on Electron Devices, 2022).", "limits": "There is no silicon channel, gate metal or fixed charge, and the layer was put at the interface by hand. The potentials have no explicit long-range electrostatics. PET-MAD's energies favour large dipoles more than r²SCAN's do, so it probably exaggerates differences between layers. The slab's free faces can set its gap. The melt's height is fixed by an assumed volume for each oxide, which the added thickness mostly repeats.", "note": "This is one small glass. Its step scatters from glass to glass by 0.6 to 1.2 V, depending on the layer, so only the mean of many is a prediction. A state's shares are as the DFT code divides it among the atoms, and another division would give other shares.", "zero_of_the_shifts": "The blank only adds HfO₂ to HfO₂, which should shift nothing, yet its vacuum step lies 0.26 ± 0.05 V from that of the stack with no layer, for an unknown cause. So the zero of these shifts is unsure by about that much, and those from the blank were mostly more negative than the measured ones.", "threshold_shift_of_all_cells_V": {"mean": -0.288, "standard_error": 0.077, "cells": 128, "mean_from_the_stack_with_no_layer": -0.024}, "r2SCAN": {"vacuum_step_hafnia_less_silica_eV": -0.623, "slab_gap_eV": 4.342, "highest_filled_state_shares": {"O": 0.93, "Si": 0.0, "Hf": 0.04, "Lu": 0.03, "Y": 0.0}, "lowest_empty_state_shares": {"O": 0.4, "Si": 0.0, "Hf": 0.6, "Lu": 0.0, "Y": 0.0}, "threshold_shift_V": -0.151, "largest_force_left_eV_per_angstrom": 0.568, "dopants": {"Lu": {"effective_coordination_number": 5.07, "oxygen_bond_angstrom": 2.2, "share_of_its_oxygens_on_Si": 0.64, "share_of_its_oxygens_on_Hf": 0.45}, "Y": {"effective_coordination_number": 5.81, "oxygen_bond_angstrom": 2.287, "share_of_its_oxygens_on_Si": 0.56, "share_of_its_oxygens_on_Hf": 0.48}}, "Si_O_Si_bridges": 40, "oxygens_on_one_Si": 16, "O_O_bonds": 0}, "structure_from_the_learned_potentials": {"cell_angstrom": [10.5, 10.5, 29.0], "elements": "O O O O O O Si O O O O Si O Si O O O O O O Si Si O O O Si O O Si Si O O Si O O O Si Si O O O Si O Si O Si O O O O O Si Si Si O O Si Si O Si O Si O Si O O O Si O O O Si O O O Hf O O O Hf Hf Hf O O O Hf Hf O O O O O O O O O O O Hf O O Hf O Hf O Hf O O Hf Hf O O Hf O O Hf Hf Hf O O O O O Hf Hf Hf O O O O O O Hf O O O Hf Hf O O Hf Hf O O O O O O Lu O O Lu Y Y O Y O Y O Y O O Y O", "tags": "10001101011011010100010001101011110100110100101110011000110110110010001012112222121121221212222111111221211221212112211222212111121221121112221211111111111111111111", "positions_angstrom": [[10.104, 4.817, 13.622], [0.661, 9.747, 8.322], [6.392, 0.08, 6.057], [7.056, 6.276, 7.946], [4.847, 0.77, 13.307], [6.628, 4.46, 9.942], [3.548, 4.322, 8.568], [10.06, 2.776, 11.892], [1.014, 5.761, 5.699], [1.351, 9.384, 10.818], [1.632, 8.995, 13.951], [2.032, 4.522, 5.998], [10.443, 0.574, 13.809], [5.974, 9.236, 9.923], [0.21, 8.219, 6.204], [8.876, 2.168, 9.645], [8.786, 9.761, 7.046], [0.956, 6.222, 10.652], [6.623, 9.384, 8.471], [3.448, 2.837, 9.216], [7.683, 5.137, 8.877], [1.163, 10.433, 14.545], [4.848, 4.446, 7.599], [6.923, 8.059, 6.121], [3.56, 4.6, 5.346], [10.431, 5.572, 9.503], [7.964, 4.336, 12.211], [0.083, 6.417, 8.11], [1.489, 10.388, 9.597], [8.781, 2.547, 8.071], [4.794, 8.186, 10.01], [3.415, 5.385, 9.8], [9.203, 3.626, 12.973], [8.674, 2.721, 14.192], [0.452, 0.403, 5.943], [2.436, 4.366, 12.14], [10.4, 6.648, 6.5], [6.131, 1.59, 6.624], [0.312, 3.987, 9.646], [9.077, 8.588, 12.802], [1.228, 3.154, 5.549], [10.345, 2.554, 10.328], [7.602, 1.926, 7.183], [0.953, 1.858, 6.51], [7.927, 1.462, 16.452], [5.069, 4.354, 5.992], [8.857, 5.786, 9.861], [2.5, 0.932, 14.526], [6.188, 2.459, 11.8], [2.431, 1.623, 7.119], [10.278, 2.245, 7.564], [4.074, 0.367, 14.699], [5.924, 0.894, 12.092], [3.51, 1.493, 8.311], [5.62, 2.829, 5.672], [5.017, 1.381, 7.778], [7.552, 8.845, 12.467], [6.52, 4.047, 11.554], [8.871, 6.285, 6.014], [2.47, 5.581, 11.144], [0.883, 1.366, 10.02], [7.275, 6.494, 6.355], [4.183, 9.305, 15.046], [0.713, 4.932, 14.806], [2.263, 4.556, 7.61], [8.531, 4.134, 7.939], [5.612, 0.154, 10.687], [10.399, 9.663, 6.876], [6.222, 5.468, 5.6], [3.064, 0.186, 9.121], [4.162, 6.645, 15.465], [7.186, 9.444, 6.936], [1.576, 6.268, 14.531], [4.177, 10.209, 23.642], [0.716, 9.112, 19.585], [9.324, 8.237, 19.509], [9.414, 2.562, 21.64], [7.673, 7.768, 23.596], [7.679, 10.211, 23.645], [5.924, 3.81, 23.224], [5.841, 2.649, 19.555], [7.676, 1.151, 22.119], [0.736, 1.293, 19.979], [7.777, 1.785, 19.906], [4.175, 2.516, 23.592], [0.722, 0.085, 18.092], [4.18, 6.396, 22.118], [9.426, 0.032, 21.831], [6.386, 8.043, 13.301], [4.174, 4.959, 23.65], [2.522, 1.399, 17.909], [2.42, 2.556, 21.639], [0.68, 4.956, 23.654], [9.421, 7.81, 21.639], [5.928, 0.033, 21.827], [0.044, 4.859, 16.268], [1.784, 3.683, 14.758], [2.221, 3.947, 17.709], [2.412, 2.769, 19.516], [7.615, 6.699, 19.973], [2.206, 6.631, 17.791], [5.929, 9.061, 23.217], [5.922, 2.559, 21.636], [2.428, 7.916, 19.474], [7.674, 4.96, 23.654], [9.634, 2.58, 19.497], [3.064, 6.839, 12.051], [0.67, 2.514, 23.595], [9.423, 3.81, 23.229], [5.828, 7.989, 19.478], [5.928, 5.28, 21.834], [4.077, 1.346, 20.001], [7.676, 6.399, 22.124], [5.982, 6.812, 17.756], [4.094, 3.816, 19.514], [2.43, 9.058, 23.217], [0.68, 6.393, 22.122], [7.412, 10.412, 17.628], [9.349, 9.846, 18.106], [2.436, 7.805, 21.632], [7.669, 2.517, 23.597], [4.183, 7.766, 23.59], [9.428, 5.283, 21.842], [4.157, 0.074, 18.316], [4.176, 1.147, 22.117], [0.571, 5.359, 18.319], [0.77, 6.591, 19.988], [6.37, 4.221, 18.51], [4.204, 3.952, 15.88], [0.685, 7.764, 23.589], [5.866, 1.208, 18.209], [2.428, 5.278, 21.832], [9.427, 9.062, 23.222], [2.574, 9.262, 17.811], [10.26, 1.915, 17.694], [0.678, 10.205, 23.648], [7.692, 5.674, 18.043], [2.816, 2.655, 16.186], [4.149, 6.634, 19.856], [2.424, 0.03, 21.828], [0.675, 1.146, 22.122], [2.426, 3.809, 23.224], [4.163, 9.186, 19.797], [5.929, 7.808, 21.632], [7.569, 9.414, 15.857], [7.243, 0.029, 12.685], [9.13, 4.228, 18.418], [9.496, 6.852, 18.061], [8.821, 3.385, 16.289], [7.461, 9.212, 19.473], [0.849, 10.085, 16.099], [5.143, 7.113, 11.727], [5.918, 7.972, 15.691], [4.259, 5.265, 17.813], [5.585, 9.257, 17.618], [2.439, 7.955, 15.844], [4.39, 1.22, 16.028], [0.706, 8.055, 12.26], [5.419, 5.027, 12.244], [8.496, 0.487, 14.584], [7.674, 5.146, 16.182], [0.735, 3.921, 19.786], [3.554, 5.034, 13.984], [7.125, 8.521, 10.918]]}, "structure_after_r2SCAN": {"cell_angstrom": [10.5, 10.5, 29.0], "elements": "O O O O O O Si O O O O Si O Si O O O O O O Si Si O O O Si O O Si Si O O Si O O O Si Si O O O Si O Si O Si O O O O O Si Si Si O O Si Si O Si O Si O Si O O O Si O O O Si O O O Hf O O O Hf Hf Hf O O O Hf Hf O O O O O O O O O O O Hf O O Hf O Hf O Hf O O Hf Hf O O Hf O O Hf Hf Hf O O O O O Hf Hf Hf O O O O O O Hf O O O Hf Hf O O Hf Hf O O O O O O Lu O O Lu Y Y O Y O Y O Y O O Y O", "tags": "10001101011011010100010001101011110100110100101110011000110110110010001012112222121121221212222111111221211221212112211222212111121221121112221211111111111111111111", "positions_angstrom": [[10.094, 4.798, 13.442], [0.661, 9.747, 8.322], [6.392, 0.08, 6.057], [7.056, 6.276, 7.946], [4.941, 0.7, 13.242], [6.611, 4.466, 9.932], [3.548, 4.322, 8.568], [10.176, 2.707, 11.825], [1.014, 5.761, 5.699], [1.438, 9.337, 10.769], [1.517, 8.736, 14.102], [2.032, 4.522, 5.998], [10.499, -0.047, 13.063], [5.881, 9.098, 9.843], [0.21, 8.219, 6.204], [8.892, 2.164, 9.636], [8.786, 9.761, 7.046], [0.942, 6.242, 10.634], [6.623, 9.384, 8.471], [3.448, 2.837, 9.216], [7.683, 5.137, 8.877], [1.123, 10.317, 14.199], [4.848, 4.446, 7.599], [6.923, 8.059, 6.121], [3.56, 4.6, 5.346], [10.425, 5.572, 9.498], [7.973, 4.148, 12.154], [0.083, 6.417, 8.11], [1.512, 10.368, 9.578], [8.781, 2.547, 8.071], [4.713, 8.041, 9.818], [3.439, 5.401, 9.785], [9.276, 3.524, 12.872], [8.911, 2.524, 14.076], [0.452, 0.403, 5.943], [2.364, 4.267, 11.988], [10.4, 6.648, 6.5], [6.131, 1.59, 6.624], [0.319, 3.992, 9.598], [8.939, 8.25, 12.693], [1.228, 3.154, 5.549], [10.394, 2.536, 10.26], [7.602, 1.926, 7.183], [0.953, 1.858, 6.51], [7.843, 1.273, 16.146], [5.069, 4.354, 5.992], [8.85, 5.776, 9.863], [2.522, 0.672, 14.084], [6.301, 2.247, 11.62], [2.431, 1.623, 7.119], [10.278, 2.245, 7.564], [4.048, 0.102, 14.459], [5.976, 0.714, 12.009], [3.51, 1.493, 8.311], [5.62, 2.829, 5.672], [5.017, 1.381, 7.778], [7.451, 8.609, 12.337], [6.541, 3.852, 11.498], [8.871, 6.285, 6.014], [2.426, 5.563, 11.109], [0.916, 1.351, 9.948], [7.275, 6.494, 6.355], [4.245, 9.03, 14.684], [0.7, 4.75, 14.63], [2.263, 4.556, 7.61], [8.531, 4.134, 7.939], [5.529, -0.028, 10.658], [10.399, 9.663, 6.876], [6.222, 5.468, 5.6], [3.064, 0.186, 9.121], [4.271, 6.316, 15.333], [7.186, 9.444, 6.936], [1.687, 6.002, 14.45], [4.125, 10.113, 23.349], [0.657, 9.042, 19.289], [9.286, 8.116, 19.213], [9.361, 2.466, 21.348], [7.621, 7.673, 23.304], [7.627, 10.116, 23.352], [5.872, 3.714, 22.932], [5.802, 2.492, 19.254], [7.624, 1.055, 21.826], [0.653, 1.199, 19.676], [7.72, 1.676, 19.635], [4.123, 2.42, 23.299], [0.602, 0.037, 17.803], [4.127, 6.3, 21.826], [9.374, -0.064, 21.538], [6.289, 7.747, 13.088], [4.122, 4.863, 23.357], [2.399, 1.287, 17.681], [2.367, 2.46, 21.346], [0.627, 4.86, 23.361], [9.369, 7.714, 21.346], [5.876, -0.063, 21.534], [-0.028, 4.679, 16.06], [1.659, 3.418, 14.519], [2.176, 3.813, 17.42], [2.381, 2.674, 19.25], [7.574, 6.594, 19.692], [2.197, 6.488, 17.563], [5.877, 8.965, 22.924], [5.87, 2.463, 21.343], [2.341, 7.823, 19.182], [7.622, 4.865, 23.361], [9.564, 2.527, 19.271], [3.142, 6.714, 12.038], [0.617, 2.418, 23.302], [9.371, 3.715, 22.936], [5.745, 7.876, 19.198], [5.876, 5.184, 21.542], [4.023, 1.222, 19.69], [7.624, 6.303, 21.831], [5.936, 6.669, 17.535], [4.08, 3.692, 19.223], [2.378, 8.962, 22.924], [0.628, 6.297, 21.829], [7.329, 10.221, 17.305], [9.299, 9.673, 17.74], [2.383, 7.709, 21.339], [7.617, 2.422, 23.304], [4.131, 7.671, 23.297], [9.376, 5.188, 21.549], [4.074, -0.03, 17.945], [4.124, 1.051, 21.824], [0.532, 5.236, 18.053], [0.683, 6.52, 19.698], [6.376, 4.019, 18.147], [4.158, 3.612, 15.627], [0.633, 7.668, 23.296], [5.818, 1.036, 17.922], [2.376, 5.182, 21.539], [9.375, 8.966, 22.929], [2.376, 9.198, 17.38], [10.084, 1.86, 17.467], [0.625, 10.109, 23.355], [7.653, 5.579, 17.792], [2.686, 2.442, 15.944], [4.1, 6.53, 19.596], [2.372, -0.066, 21.535], [0.623, 1.05, 21.829], [2.373, 3.714, 22.932], [4.043, 9.059, 19.42], [5.877, 7.712, 21.339], [7.576, 9.218, 15.547], [7.262, -0.205, 12.58], [9.076, 4.168, 18.216], [9.455, 6.744, 17.763], [8.676, 3.23, 16.12], [7.408, 9.089, 19.16], [0.446, 10.668, 15.633], [5.162, 6.798, 11.426], [6.015, 7.678, 15.41], [4.266, 5.079, 17.511], [5.507, 9.091, 17.28], [2.604, 7.658, 15.642], [4.163, 0.854, 15.882], [0.555, 8.177, 12.221], [5.388, 4.732, 12.213], [8.741, 0.252, 14.432], [7.626, 5.12, 15.905], [0.711, 3.836, 19.524], [3.589, 4.776, 13.797], [7.04, 8.331, 10.776]]}, "run_times": ["melt and quench of 2 cells with the learned potential PET-MAD, 64 runs (164 atoms): 2,551 to 5,134 s each on 4 vCPUs (AMD EPYC, Intel Xeon).", "r²SCAN relaxation, 128 runs (164 atoms): 140 to 786 s each on 16 vCPUs (AMD EPYC, Intel Xeon).", "HSE06 single point, 4 runs (164 atoms): 558 to 772 s each on 16 vCPUs (AMD EPYC)."]}